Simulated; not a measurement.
{"formula": "Ba2CaCu3F14", "space_group": "C2/c", "property": "Bader charges", "method": {"name": "r²SCAN, with Bader's analysis of the density", "program": "our DFT code", "known_error": "In our tests on over 100 crystals, our DFT code's and VASP's mean charges of an element differed by 0.01 e in the median, and by about 0.3 e at most, in perchlorates, where our DFT code's match a calculation with all the electrons."}, "notes": ["Sites are numbered by element in the order of the structure's list, and are given only where an element's atoms differ by 0.05 e or more.", "A Bader charge is not an oxidation state: in a salt it's usually smaller, and in an alloy it also counts how the atoms share the space.", "Our own script averages the atoms' charges, and gives any maximum of the density on a bond between two like atoms of a non-metal or metalloid to those atoms.", "The remaining notes are on the crystal's structure and ground state.", "r²SCAN can choose the wrong magnetic order, or give one to a crystal that really has none."], "caution": "The crystal's structure or ground state is in some doubt; see the notes after the results.", "values": {"mean_charges_e": {"Ba": 1.77, "Ca": 1.71, "Cu": 1.65, "F": -0.73}, "charges_of_unlike_sites_e": {"Cu1": 1.54, "Cu2": 1.71, "F1": -0.73, "F2": -0.75, "F3": -0.69, "F4": -0.75, "F5": -0.72, "F6": -0.74, "F7": -0.72}, "mean_basin_volumes_Å3": {"Ba": 23.2, "Ca": 11.3, "Cu": 7.4, "F": 13.1}}, "structure": {"cell": {"a": 13.589, "b": 5.303, "c": 14.627, "beta": 92.18}, "sites": [["Ba", "8f", 0.1947, 0.4489, 0.1183], ["Ca", "4e", 0, 0.9211, 0.25], ["Cu", "4a", 0, 0, 0], ["Cu", "8f", 0.1182, 0.4831, 0.3765], ["F", "8f", 0.0118, 0.4421, 0.6591], ["F", "8f", 0.0593, 0.0514, 0.1158], ["F", "8f", 0.081, 0.2938, 0.4809], ["F", "8f", 0.128, 0.1979, 0.2978], ["F", "8f", 0.1191, 0.2215, 0.9526], ["F", "8f", 0.1602, 0.3037, 0.7792], ["F", "8f", 0.2513, 0.0601, 0.5815]], "relaxed_in": "r²SCAN", "starting_structure": "a calculated one from the Materials Project"}, "ground_state": {"method": "r²SCAN", "program": "our DFT code", "energy_above_hull_meV_per_atom": 0, "magnetic_order": "antiferromagnetic"}, "notes_on_the_results": {"notes": ["The remaining notes are on the crystal's structure and ground state.", "Without a U, the gap in r²SCAN of a compound with moments on an open d shell can be several times too narrow."]}, "run_times": {"this_property": ["Our DFT code, r²SCAN single point with Bader charges (80 atoms, 48 k-points, spin-polarised): 15 min on 16 vCPUs (AMD EPYC)."]}}